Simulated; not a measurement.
{"material": "amorphous SiO₂/largely crystalline HfO₂ with an oxide layer of 75% Dy and 25% Ti", "family": "dipole layers between amorphous silica and largely crystalline hafnia", "design": {"dopant": "Dy", "codopant": "Ti", "share": 25}, "added_cations_1e14_per_cm2": {"Dy": 5.44, "Ti": 1.81}, "method": "Learned potentials made this structure. NEP89 quenched the two films, and PET-MAD relaxed them, and then, with every mass set to 25 u, melted the middle of the stack at 5000 K, held it at 3200 K for 4.5 ps, cooled it to 1400 K in 9 ps and then to 100 K, and relaxed it. r²SCAN in our DFT code at 500 eV (PAW, Γ point, dipole correction) then relaxed it for up to 12 steps, towards 0.12 eV/Å. Atoms tagged 0 stayed where the potentials put them, and those tagged 2 moved as one body. The undoped stacks' and crystalline oxides' values were calculated beforehand in our DFT code, with the same PAW files. A threshold shift is the vacuum step of a blank, which is the same stack with a layer of HfO₂, less this stack's. The learned potential is poor for open 4f shells, so it melted Y in place of Dy, and only the DFT relaxation tells the two apart. There Dy is trivalent, with its 4f electrons held in the core, so their levels are left out of the gap.", "check_against_measurements": "This method missed its check: for six elements, differences between mean shifts were 0.32 V off, where 0.25 was allowed and predicting no change gives 0.44. That supports a large change's direction, and not its size. The other quantities are unchecked. Measured with Dy alone, in other stacks: about −0.25 V from a 1 nm cap, of which an unknown share reached the interface (Van Elshocht et al., Journal of Vacuum Science and Technology B 27, 209, 2009). Measured with Ti alone, in other stacks: about +0.25 V for 1 nm of its oxide (Maeng et al., Applied Physics Letters 96, 082905, 2010).", "limits": "There is no silicon channel, gate metal or fixed charge, and the layer was put at the interface by hand. The potentials have no explicit long-range electrostatics. PET-MAD's energies favour large dipoles more than r²SCAN's do, so it probably exaggerates differences between layers. The slab's free faces can set its gap. The melt's height is fixed by an assumed volume for each oxide, which the added thickness mostly repeats.", "note": "This is one small glass. Its step scatters from glass to glass by 0.6 to 1.2 V, depending on the layer, so only the mean of many is a prediction. A state's shares are as our DFT code divides it among the atoms, and another division would give other shares.", "caution": "Some of these results are doubtful; see the notes after them.", "zero_of_the_shifts": "The blank only adds HfO₂ to HfO₂, which should shift nothing, yet its vacuum step lies 0.26 ± 0.05 V from that of the stack with no layer, for an unknown cause. So the zero of these shifts is unsure by about that much, and those from the blank were mostly more negative than the measured ones. This layer's mean shift is negative from the blank and positive from the stack with no layer, so the calculation doesn't show which way it moves a threshold.", "threshold_shift_of_all_cells_V": {"mean": -0.188, "standard_error": 0.069, "cells": 127, "mean_from_the_stack_with_no_layer": 0.077}, "r2SCAN": {"vacuum_step_hafnia_less_silica_eV": -2.84, "slab_gap_eV": 3.331, "highest_filled_state_shares": {"O": 0.95, "Si": 0.03, "Hf": 0.0, "Dy": 0.03, "Ti": 0.0}, "lowest_empty_state_shares": {"O": 0.41, "Si": 0.0, "Hf": 0.59, "Dy": 0.0, "Ti": 0.0}, "threshold_shift_V": 1.75, "largest_force_left_eV_per_angstrom": 0.111, "dopants": {"Dy": {"effective_coordination_number": 4.47, "oxygen_bond_angstrom": 2.234, "share_of_its_oxygens_on_Si": 0.47, "share_of_its_oxygens_on_Hf": 0.47}, "Ti": {"effective_coordination_number": 4.11, "oxygen_bond_angstrom": 1.85, "share_of_its_oxygens_on_Si": 0.22, "share_of_its_oxygens_on_Hf": 0.67}}, "Si_O_Si_bridges": 42, "oxygens_on_one_Si": 12, "O_O_bonds": 0}, "structure_from_the_learned_potentials": {"cell_angstrom": [10.5, 10.5, 29.0], "elements": "O O O Si O O Si Si O O O O O O Si O O Si Si O O O Si O O Si Si Si Si O O O Si Si O O O O O O O O O Si O Si O O O O O O Si Si Si O Si O Si O Si O O Si O Si Si O O O O O O O Hf Hf O O O Hf O O O Hf O Hf Hf O O O O Hf O Hf O O Hf O Hf O Hf O O Hf O Hf O O O O O O Hf O O O O Hf Hf Hf O O O O O Hf O Hf O O O Hf Hf Hf O O Hf O Hf O O O O O O Dy O O Dy O Dy Ti O O O O O O Dy Dy O O Dy O Ti", "tags": "010101000100110001111001111100000010100001110011001100111000000011110011212111122111122221111111211112222122122221112211222111121211211221221121111111111111111111111", "positions_angstrom": [[1.491, 1.993, 8.741], [2.478, 3.702, 10.534], [9.067, 2.102, 5.236], [6.619, 9.094, 10.516], [9.126, 8.83, 7.393], [4.299, 8.792, 15.5], [10.117, 4.784, 8.117], [3.852, 3.66, 6.404], [1.049, 8.034, 7.46], [7.551, 7.826, 10.862], [8.272, 7.332, 5.393], [5.706, 0.946, 7.962], [7.081, 1.917, 9.938], [0.362, 10.167, 8.826], [5.2, 6.271, 7.019], [8.322, 10.027, 5.198], [3.523, 3.583, 7.964], [0.647, 0.955, 9.737], [3.144, 4.143, 11.989], [9.163, 4.553, 15.913], [9.316, 8.356, 12.679], [2.605, 4.09, 5.492], [10.39, 8.672, 8.396], [1.387, 0.473, 11.146], [9.423, 6.124, 11.633], [8.355, 2.233, 10.945], [9.056, 7.602, 14.139], [9.691, 4.627, 11.17], [1.323, 4.971, 5.867], [8.034, 4.657, 5.589], [4.728, 7.453, 6.013], [4.507, 6.543, 8.466], [7.152, 0.854, 8.714], [3.943, 8.838, 6.309], [2.894, 7.597, 10.198], [4.949, 4.838, 6.315], [10.312, 4.727, 9.68], [9.481, 3.463, 7.413], [6.614, 1.457, 5.517], [8.233, 0.871, 7.494], [0.058, 4.29, 5.127], [7.462, 9.957, 9.437], [2.582, 3.328, 13.338], [4.022, 7.932, 9.112], [1.112, 4.947, 7.495], [1.286, 8.006, 5.847], [9.715, 1.604, 10.301], [3.891, 1.655, 9.782], [4.82, 10.1, 5.882], [6.773, 6.34, 7.28], [8.286, 3.835, 10.96], [9.994, 7.996, 9.855], [9.26, 3.594, 5.796], [5.319, 1.043, 6.372], [2.88, 2.774, 9.243], [2.665, 5.721, 12.109], [2.05, 10.118, 12.418], [9.29, 6.03, 7.478], [9.034, 8.709, 5.768], [0.013, 8.662, 5.119], [8.076, 6.075, 6.396], [2.578, 8.879, 5.459], [1.52, 6.485, 5.37], [8.101, 0.973, 5.872], [6.257, 10.037, 11.772], [3.011, 7.282, 11.808], [9.121, 7.634, 11.205], [10.483, 3.785, 12.257], [3.565, 8.89, 7.888], [4.25, 2.17, 5.976], [3.62, 0.08, 12.555], [7.91, 1.649, 12.397], [6.958, 5.548, 23.174], [6.97, 3.231, 14.598], [4.246, 5.785, 23.274], [0.188, 5.163, 19.072], [2.906, 7.056, 20.171], [1.981, 4.372, 19.892], [5.219, 1.892, 17.257], [4.363, 1.882, 23.314], [8.27, 0.433, 23.316], [6.312, 9.603, 17.449], [7.106, 7.867, 19.296], [2.16, 8.748, 19.233], [8.97, 6.192, 18.776], [7.028, 7.475, 22.488], [1.464, 3.741, 21.705], [5.325, 7.498, 23.707], [0.044, 3.665, 23.294], [0.521, 7.398, 19.967], [9.198, 1.619, 14.963], [9.631, 2.722, 16.631], [10.38, 6.836, 14.691], [7.929, 8.593, 17.056], [8.523, 1.356, 20.888], [3.882, 9.627, 18.338], [9.621, 9.255, 23.11], [6.082, 0.473, 14.78], [4.695, 0.109, 16.444], [8.764, 8.807, 15.265], [6.422, 2.536, 18.625], [8.087, 8.233, 23.881], [8.374, 6.358, 21.343], [9.237, 5.284, 22.868], [5.754, 2.131, 21.881], [9.92, 1.233, 19.239], [2.777, 2.291, 22.232], [4.957, 5.572, 21.459], [1.204, 0.131, 13.731], [2.392, 5.197, 22.711], [3.041, 0.174, 23.473], [8.546, 9.188, 21.399], [6.448, 4.053, 21.726], [5.108, 5.251, 15.366], [3.362, 9.681, 21.08], [5.052, 6.582, 18.512], [10.32, 6.944, 23.354], [4.236, 9.111, 22.944], [6.963, 5.75, 18.669], [5.516, 9.202, 19.367], [4.694, 3.832, 23.789], [5.554, 0.192, 23.434], [8.082, 3.472, 22.772], [1.009, 10.393, 19.816], [2.332, 5.57, 15.218], [9.1, 7.922, 19.899], [2.994, 0.994, 15.919], [9.448, 1.976, 22.651], [6.206, 0.48, 19.815], [0.269, 0.527, 23.261], [7.43, 4.184, 20.015], [3.801, 5.207, 19.4], [6.89, 0.292, 21.808], [7.106, 5.141, 15.416], [1.744, 8.537, 17.343], [2.94, 7.525, 23.17], [1.75, 0.395, 21.74], [0.794, 5.804, 17.362], [1.356, 7.002, 21.962], [5.861, 8.946, 21.541], [0.43, 2.026, 21.082], [0.07, 5.24, 21.287], [0.898, 8.971, 22.077], [6.839, 4.196, 17.414], [5.04, 3.663, 19.719], [3.353, 3.579, 15.645], [7.78, 6.586, 14.153], [3.408, 4.742, 17.533], [1.259, 10.175, 16.002], [1.984, 8.473, 12.386], [5.128, 9.184, 13.473], [0.57, 5.403, 15.624], [8.266, 1.773, 18.019], [10.213, 3.27, 18.669], [0.917, 3.331, 15.617], [5.261, 8.658, 9.809], [9.212, 9.3, 18.437], [7.258, 6.734, 16.822], [5.043, 1.586, 11.448], [3.86, 6.714, 16.361], [4.678, 3.636, 11.967], [4.459, 7.543, 12.418], [0.671, 2.344, 13.574], [0.216, 1.039, 17.336], [7.488, 1.627, 14.22]]}, "structure_after_r2SCAN": {"cell_angstrom": [10.5, 10.5, 29.0], "elements": "O O O Si O O Si Si O O O O O O Si O O Si Si O O O Si O O Si Si Si Si O O O Si Si O O O O O O O O O Si O Si O O O O O O Si Si Si O Si O Si O Si O O Si O Si Si O O O O O O O Hf Hf O O O Hf O O O Hf O Hf Hf O O O O Hf O Hf O O Hf O Hf O Hf O O Hf O Hf O O O O O O Hf O O O O Hf Hf Hf O O O O O Hf O Hf O O O Hf Hf Hf O O Hf O Hf O O O O O O Dy O O Dy O Dy Ti O O O O O O Dy Dy O O Dy O Ti", "tags": "010101000100110001111001111100000010100001110011001100111000000011110011212111122111122221111111211112222122122221112211222111121211211221221121111111111111111111111", "positions_angstrom": [[1.491, 1.993, 8.741], [2.491, 3.757, 10.498], [9.067, 2.102, 5.236], [6.652, 9.102, 10.445], [9.126, 8.83, 7.393], [4.447, 9.363, 15.378], [10.117, 4.784, 8.117], [3.852, 3.66, 6.404], [1.049, 8.034, 7.46], [7.526, 7.785, 10.752], [8.272, 7.332, 5.393], [5.706, 0.946, 7.962], [7.106, 1.981, 9.869], [0.332, 10.157, 8.902], [5.2, 6.271, 7.019], [8.322, 10.027, 5.198], [3.523, 3.583, 7.964], [0.662, 0.973, 9.753], [3.267, 4.3, 11.851], [9.172, 5.227, 15.548], [9.326, 8.729, 12.333], [2.605, 4.09, 5.492], [10.39, 8.672, 8.396], [1.452, 0.564, 11.15], [9.419, 6.24, 11.705], [8.374, 2.358, 10.843], [8.919, 8.265, 13.846], [9.699, 4.761, 11.15], [1.323, 4.971, 5.867], [8.034, 4.657, 5.589], [4.728, 7.453, 6.013], [4.507, 6.543, 8.466], [7.152, 0.854, 8.714], [3.943, 8.838, 6.309], [2.928, 7.748, 10.214], [4.949, 4.838, 6.315], [10.347, 4.844, 9.681], [9.481, 3.463, 7.413], [6.614, 1.457, 5.517], [8.233, 0.871, 7.494], [0.058, 4.29, 5.127], [7.528, 9.97, 9.412], [2.744, 3.607, 13.283], [4.045, 7.952, 9.095], [1.112, 4.947, 7.495], [1.286, 8.006, 5.847], [9.745, 1.678, 10.306], [3.905, 1.686, 9.823], [4.82, 10.1, 5.882], [6.773, 6.34, 7.28], [8.314, 3.96, 10.86], [10.015, 7.896, 9.77], [9.26, 3.594, 5.796], [5.319, 1.043, 6.372], [2.887, 2.775, 9.235], [2.782, 5.862, 11.984], [2.144, 10.246, 12.431], [9.29, 6.03, 7.478], [9.034, 8.709, 5.768], [0.013, 8.662, 5.119], [8.076, 6.075, 6.396], [2.578, 8.879, 5.459], [1.52, 6.485, 5.37], [8.101, 0.973, 5.872], [6.337, 10.093, 11.677], [3.056, 7.453, 11.816], [9.105, 7.692, 11.083], [10.49, 3.92, 12.236], [3.565, 8.89, 7.888], [4.25, 2.17, 5.976], [3.722, 0.154, 12.581], [7.833, 1.864, 12.297], [7.168, 6.344, 22.843], [7.034, 3.853, 14.343], [4.456, 6.581, 22.943], [0.395, 5.972, 18.721], [3.1, 7.857, 19.934], [2.156, 5.201, 19.584], [5.258, 2.62, 16.884], [4.572, 2.679, 22.983], [8.48, 1.23, 22.985], [6.436, 10.436, 17.142], [7.299, 8.682, 18.899], [2.373, 9.521, 18.994], [9.137, 6.914, 18.5], [7.237, 8.272, 22.157], [1.674, 4.537, 21.374], [5.534, 8.294, 23.376], [0.253, 4.462, 22.962], [0.705, 8.169, 19.632], [9.229, 2.183, 14.783], [9.639, 3.437, 16.319], [10.195, 7.532, 14.525], [7.966, 9.312, 16.684], [8.728, 2.153, 20.581], [4.02, 10.435, 18.069], [9.83, 10.052, 22.778], [6.041, 1.073, 14.474], [4.703, 0.779, 16.09], [8.553, 9.568, 14.805], [6.452, 3.256, 18.273], [8.296, 9.03, 23.55], [8.583, 7.154, 21.012], [9.446, 6.081, 22.537], [5.963, 2.928, 21.55], [10.117, 2.142, 18.961], [2.986, 3.088, 21.901], [5.166, 6.368, 21.128], [1.273, 0.337, 13.711], [2.602, 5.994, 22.38], [3.25, 0.97, 23.142], [8.755, 9.985, 21.068], [6.658, 4.85, 21.395], [5.074, 5.923, 15.144], [3.564, 10.477, 20.752], [5.227, 7.322, 18.231], [10.529, 7.741, 23.023], [4.445, 9.908, 22.612], [7.128, 6.51, 18.296], [5.689, 10.013, 19.025], [4.903, 4.629, 23.458], [5.764, 0.989, 23.103], [8.291, 4.268, 22.441], [1.178, 11.174, 19.491], [2.294, 6.167, 14.823], [9.283, 8.699, 19.504], [2.93, 1.584, 15.696], [9.657, 2.773, 22.32], [6.363, 1.297, 19.494], [0.478, 1.324, 22.93], [7.538, 4.957, 19.658], [3.996, 5.98, 19.124], [7.1, 1.088, 21.477], [7.026, 5.78, 15.091], [2.046, 9.074, 17.107], [3.149, 8.322, 22.838], [1.959, 1.192, 21.409], [0.87, 6.56, 16.946], [1.565, 7.799, 21.631], [6.07, 9.743, 21.21], [0.648, 2.835, 20.757], [0.26, 6.019, 20.959], [1.107, 9.768, 21.746], [6.903, 4.921, 17.08], [5.13, 4.367, 19.396], [3.376, 4.243, 15.434], [7.521, 7.388, 13.832], [3.429, 5.523, 17.293], [1.243, 10.72, 15.932], [2.007, 8.605, 12.411], [5.505, 9.206, 13.464], [0.518, 6.043, 15.262], [8.371, 2.573, 17.798], [10.384, 4.09, 18.34], [0.936, 3.976, 15.393], [5.294, 8.692, 9.75], [9.497, 9.807, 17.842], [7.418, 7.422, 16.464], [5.088, 1.632, 11.486], [3.599, 7.411, 16.097], [4.781, 3.761, 11.804], [4.475, 7.735, 12.49], [0.869, 2.616, 13.547], [0.276, 1.787, 17.087], [7.495, 2.185, 14.059]]}, "notes_on_the_results": {"known_limit": "Where our DFT code holds a lanthanide's 4f shell in the core, it uses pslibrary's PAW files with an added f projector. That projector was set by agreement with VASP, so a repeat in VASP isn't wholly independent. "}, "run_times": ["melt and quench of 2 cells with the learned potential PET-MAD, 64 runs (165 atoms): 1,990 to 5,839 s each on 4 vCPUs (AMD EPYC, Intel Xeon).", "r²SCAN relaxation in our DFT code, 128 runs (165 atoms): 114 to 1,464 s each on 16 vCPUs (AMD EPYC, Intel Xeon).", "HSE06 single point in our DFT code, 4 runs (165 atoms): 517 to 882 s each on 16 vCPUs (AMD EPYC)."]}